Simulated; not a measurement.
{"formula": "Mg2PtAu4", "space_group": "I4/mmm", "property": "plasma frequency and Fermi velocity", "method": {"name": "r²SCAN", "program": "The DFT code and BoltzTraP2 26.3.1", "known_error": "In our tests on 28 metals, its plasma frequencies missed the measured ones by 13% in the median and were mostly too high, most of all in the magnets Fe and FeSn, at 1.7 and 2.6 times the measured."}, "notes": ["BoltzTraP2 interpolated the bands from 2601 irreducible k-points. The sums over the Fermi surface are at 300 K, without spin–orbit coupling. The plasma frequency is Drude's, unscreened. All electrons are taken to have one mean free path λ, which isn't calculated. Correlations that make electrons heavier are left out."], "values": {"plasma_frequency_eV": 3.83, "rms_fermi_velocity_1e5_m_per_s": 7.39, "resistivity_times_mean_free_path_1e-16_ohm_m2": 29.2, "lowest_plasma_frequency_eV": 2.25, "highest_plasma_frequency_eV": 4.42, "resistivity_times_mean_free_path_along_best_axis_1e-16_ohm_m2": 23.8, "resistivity_times_mean_free_path_along_worst_axis_1e-16_ohm_m2": 54.0}, "structure": {"cell": {"a": 5.581, "c": 8.169}, "sites": [["Mg", "4c", 0, 0.5, 0], ["Pt", "2a", 0, 0, 0], ["Au", "8f", 0.25, 0.25, 0.25]], "relaxed_in": "r²SCAN", "starting_structure": "a calculated one from the Alexandria database"}, "ground_state": {"method": "r²SCAN", "program": "dft", "energy_above_hull_meV_per_atom": 35, "magnetic_order": "none"}, "notes_on_the_results": {"notes": ["The plasma frequency is 4.42 eV in the ab plane and 2.25 along c, with a root mean square of 3.83. On their own k-mesh, these sums have 0.19 states per eV and atom at the Fermi level.", "The resistivity times λ is 23.8 × 10⁻¹⁶ Ω m² in the ab plane and 54.0 along c, with a harmonic mean of 29.2."]}, "run_times": {"this_property": ["r²SCAN single point with band energies, 2 runs (7 atoms, 7×7×7 k-mesh): 14 s (bands at 66 k-points) and 21 s (bands at 153 k-points) on 4 vCPUs (AMD EPYC).", "r²SCAN single point with band energies, 8 runs (7 atoms, 7×7×7 k-mesh): from 10 s (bands at 320 k-points) to 17 s (bands at 1,300 k-points) on 16 vCPUs (AMD EPYC), summing to 1.7 min.", "BoltzTraP2, band interpolation and Boltzmann transport, 5 runs (7 atoms, 4 bands): from 8 s (153 irreducible k-points) to 45 s (2,601 irreducible k-points) on 4 vCPUs (Intel Xeon), summing to 87 s.", "Together these used 35 vCPU-minutes."]}}